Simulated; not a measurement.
{"formula": "CsOsIrP2", "space_group": "I-4m2", "property": "electric field gradients and quadrupole couplings", "method": {"name": "r²SCAN", "program": "dft", "known_error": "These runs use's own PAW data, which differ from the ground state's."}, "notes": ["The gradients are for atoms at rest. Vzz is the tensor's principal value of largest size. A coupling is the size of eQVzz/h, for the isotope's tabulated quadrupole moment Q (Stone, IAEA, INDC(NDS)-0833, 2021).", "Spin–orbit coupling is left out, which can move the gradients at and beside Os and Ir. In our tests it moved some heavy elements' by next to nothing, and Bi's in Bi₂Se₃ by over half.", "We haven't compared a gradient at Os with measurement, so the known error doesn't cover it."], "caution": "Some of these results are doubtful; see the notes after them.", "values": {"sites": {"Cs": {"Vzz_1e21_V_per_m2": -9.56, "asymmetry": 0.0, "isotope": "133Cs", "quadrupole_coupling_size_MHz": 0.793, "highest_NQR_line_MHz": 0.17}, "Os": {"Vzz_1e21_V_per_m2": 17.8, "asymmetry": 0.0, "isotope": "189Os", "quadrupole_coupling_size_MHz": 370, "highest_NQR_line_MHz": 185}, "Ir": {"Vzz_1e21_V_per_m2": 24.3, "asymmetry": 0.0, "Vzz_axis": "along c", "isotope": "191Ir", "quadrupole_coupling_size_MHz": 480, "highest_NQR_line_MHz": 240}, "P": {"Vzz_1e21_V_per_m2": -4.23, "asymmetry": 0.76}}}, "structure": {"cell": {"a": 3.983, "c": 14.376}, "sites": [["Cs", "2a", 0, 0, 0], ["Os", "2c", 0, 0.5, 0.25], ["Ir", "2d", 0, 0.5, 0.75], ["P", "4e", 0, 0, 0.3347]], "relaxed_in": "r²SCAN", "starting_structure": "a calculated one from the Open Quantum Materials Database"}, "ground_state": {"method": "r²SCAN", "program": "dft", "energy_above_hull_meV_per_atom": 0, "magnetic_order": "none"}, "notes_on_the_results": {"notes": ["By Löwdin's projections in the DFT code, Ir's d orbitals hold 8.07 electrons, and dxy + dx²−y² − (dxz + dyz)/2 − dz² is −0.27, with z along the axis of Vzz. These counts move charge from anions to cations, so they compare only between sites with like neighbours, and to about 0.03 electron. A positive imbalance makes Vzz more positive, but uneven p orbitals, which aren't counted, often outweigh it.", "The gradient at Ir is less sure than the known error says.", "At Cs, Os and P, a coarser mesh of k-points may change the gradient by up to a quarter, or by 0.04 × 10²¹ V/m² where it is small."]}, "run_times": {"this_property": ["r²SCAN single point with electric field gradients (5 atoms, 3,456 k-points): 50 s on 4 vCPUs (Intel Xeon).", "r²SCAN single point with electric field gradients on a coarser k-mesh as a check (5 atoms, 1,728 k-points): 19 s on 4 vCPUs (Intel Xeon).", "r²SCAN single point (5 atoms, 800 k-points): 25 s on 4 vCPUs (Intel Xeon).", "Together these used 6.3 vCPU-minutes."]}}